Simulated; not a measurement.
{"formula": "Cu3VSe4", "space_group": "P-43m", "property": "surface energy and band edges", "of": {"face": "(1 1 0)", "termination": "half a plane of Cu2Se2, with CuVSe2 at 1.95 Å beneath it as cut"}, "method": {"name": "r²SCAN on a slab, with HSE06 for the band edges that are marked so", "program": "dft", "known_error": "In our tests on ten faces, ionisation energies were on average 0.4 eV off in HSE06 and 0.8 in r²SCAN, and up to 1.1 and 1.7 too low (MgO), and seven faces' affinities 0.3 and 0.4 eV off on average, and up to 0.9 and 1.2; the surface energy is untested."}, "notes": ["The band edges are the crystal's own, and leave out the face's states in the gap.", "The cut leaves half of one plane on each side, and a face that ends in a whole plane can have very different values.", "The cut breaks 9.1 Cu–Se (2.39 Å) bonds per nm², besides 4.5 Cu–V (2.79 Å) contacts, for the two new faces together.", "The slab is bare and stoichiometric. A learned potential (PET-OMat) chose its cut and starting positions, from which r²SCAN relaxed it, with its middle held. A reconstruction may have been missed.", "The remaining notes are on the crystal's structure and ground state.", "r²SCAN puts Cu's and Ag's filled d levels too high, so such a compound's gap is typically 0.6 to 1.1 eV too narrow, and can close."], "structure": {"cell": {"a": 5.582}, "sites": [["Cu", "3c", 0, 0.5, 0.5], ["V", "1b", 0.5, 0.5, 0.5], ["Se", "4e", 0.2573, 0.2573, 0.2573]], "relaxed_in": "r²SCAN", "starting_structure": "a calculated one from the Materials Project", "slab": {"atoms": 40, "thickness_A": 19.7, "surface_cell": {"a": 5.58, "b": 7.89, "gamma": 90.0}}}, "values": {"surface_energy_J_per_m2": 0.66, "ionisation_energy_eV": 4.61, "electron_affinity_eV": 3.62, "ionisation_energy_hse06_eV": 5.0, "electron_affinity_hse06_eV": 3.27, "gap_at_face_eV": 0.86, "empty_surface_states_below_conduction_bottom_eV": 0.13, "tensile_surface_stress_averaged_over_directions_N_per_m": 0.1, "outer_atoms_move_out_from_slab_middle_A": {"Se": 0.02, "Cu": -0.33}}, "ground_state": {"method": "r²SCAN", "program": "dft", "energy_above_hull_meV_per_atom": 0, "magnetic_order": "none"}, "run_times": {"this_property": ["The learned potential PET-OMat, first guess at the structure, which DFT may not use (8 atoms): 9 s on 4 vCPUs (AMD EPYC).", "The learned potential PET-OMat, screening and relaxations of candidate slabs, 3 runs (at most 128 atoms): from 41 s (1 face) to 2.7 min (8 faces) on 16 vCPUs (AMD EPYC), summing to 4.3 min.", "r²SCAN single point, 10 runs (cell with vacuum): from 29 s (48 atoms, 16 k-points) to 63 s (48 atoms, 49 k-points) on 16 vCPUs (AMD EPYC), summing to 7.7 min.", "r²SCAN single point, 9 runs: from 17 s (8 atoms, 252 k-points) to 54 s (48 atoms, 9 k-points, cell with vacuum) on 4 vCPUs (AMD EPYC), summing to 5.5 min.", "r²SCAN relaxation in a fixed cell, 7 runs (cell with vacuum): from 27 s (24 atoms, 12 k-points, 4 steps) to 48 s (48 atoms, 25 k-points, 4 steps) on 16 vCPUs (AMD EPYC), summing to 4.3 min.", "r²SCAN single point with band energies, 3 runs (cell with vacuum): from 73 s (64 atoms, 16 k-points, bands at 10 k-points) to 1.8 min (40 atoms, 24 k-points, bands at 29 k-points) on 16 vCPUs (AMD EPYC), summing to 4.3 min.", "r²SCAN single point with band energies, 2 runs (8 atoms, bands at 1 k-point): 8 s (5×5×5 k-mesh) and 8 s (108 k-points) on 4 vCPUs (AMD EPYC).", "HSE06 single point with band energies (8 atoms, 5×5×5 k-mesh, bands at 4 k-points): 32 s on 16 vCPUs (Intel Xeon 6975P-C).", "HSE06 single point, 3 runs (9 k-points, cell with vacuum): from 85 s (24 atoms) to 3.9 min (32 atoms) on 16 vCPUs (AMD EPYC), summing to 8.2 min.", "Together these used 8.2 vCPU-hours.", "These runs were for 4 cuts of its faces together."]}}